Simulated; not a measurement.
{"formula": "FeCr(PO4)2", "space_group": "P2_1/m", "property": "band gap and magnetic moments under pressure", "method": {"name": "r²SCAN+U (U = 2.5 eV on Fe and 1 eV on Cr), from cells of slightly less and more volume with the shape and atoms relaxed, at 0 K", "program": "dft", "known_error": "In our tests of r²SCAN on nine mostly stiff crystals without moments, the gap's dE/d ln V was on average 1.0 eV from the measured one and its dE/dP 7 meV per GPa, though a soft crystal's error per GPa can be many times that, and those tests say nothing of a magnet's slopes."}, "notes": ["The remaining notes are on the crystal's structure and ground state.", "In our tests on oxides, the gap in r²SCAN with a U missed measured ones by 0.5 eV on average, and was about as often too wide as too narrow.", "r²SCAN+U can choose the wrong magnetic order, or give one to a crystal that really has none."], "caution": "Some of these results are doubtful; see the notes after them.", "values": {"gap_slope_with_pressure_meV_per_GPa": -4.3, "gap_slope_with_log_volume_eV": 0.33, "least_direct_gap_slope_with_log_volume_eV": 0.37, "log_moment_slope_with_log_volume": 0.05, "hydrostatic_bulk_modulus_GPa": 75.8}, "structure": {"cell": {"a": 4.747, "b": 5.708, "c": 9.792, "beta": 91.22}, "sites": [["Fe", "2e", 0.0502, 0.25, 0.2302], ["Cr", "2e", 0.4532, 0.25, 0.727], ["P", "2e", 0.6109, 0.25, 0.4128], ["P", "2e", 0.8973, 0.25, 0.9066], ["O", "2e", 0.2098, 0.25, 0.8826], ["O", "2e", 0.2956, 0.25, 0.3874], ["O", "2e", 0.6808, 0.25, 0.564], ["O", "2e", 0.8398, 0.25, 0.0578], ["O", "4f", 0.2598, 0.5431, 0.1695], ["O", "4f", 0.2448, 0.5404, 0.6631]], "relaxed_in": "r²SCAN+U (U = 2.5 eV on Fe and 1 eV on Cr)", "starting_structure": "a calculated one from the Materials Project"}, "ground_state": {"method": "r²SCAN+U", "program": "dft", "energy_above_hull_meV_per_atom": 17, "band_gap_eV": 2.17, "magnetic_order": "antiferromagnetic"}, "notes_on_the_results": {"notes": ["With 2% less and more volume (steps of 0.02 in ln V), and the shape and atoms relaxed, in the same magnetic order, the pressure changes by +1.56 and −1.47 GPa, which is a bulk modulus of 75.8 GPa. Each 1% of volume changes a by 0.33%, b by 0.37% and c by 0.30%, and the angles too.", "The r²SCAN+U gap changes by −8 meV when squeezed and by +5 meV when stretched, so dE/d ln V is 0.33 eV and dE/dP is −4.3 meV per GPa.", "The least direct gap changes by −7 meV when squeezed and by +7 meV when stretched, so its dE/d ln V is 0.37 eV and its dE/dP is −4.9 meV per GPa.", "The integral of the spin density's size, which is 0.66 μB per atom, changes by −0.09% when squeezed and by +0.10% when stretched, so d ln m/d ln V is 0.05.", "A slope of under 1 eV in the volume is within the method's error, so even its sign is unsure."]}, "run_times": {"this_property": ["r²SCAN+U relaxation in a fixed cell, 7 runs (48 atoms, 84 k-points, spin-polarised): from 57 s (3 steps) to 2.2 min (6 steps) on 16 vCPUs (AMD EPYC), summing to 11 min.", "r²SCAN+U single point with band energies, 3 runs (48 atoms, 84 k-points, bands at 37 k-points, spin-polarised): 48 to 54 s each on 16 vCPUs (AMD EPYC), summing to 2.6 min.", "Together these used 3.6 vCPU-hours."]}}